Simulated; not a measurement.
{"step": "CH3C(CH)CH3* → CH3C(C)CH3* + H*", "face": "Ru(10-15)", "about": "Part of a network of reactions for the thermal atomic layer deposition of Ru on itself. The slab was cut from the crystal at rev-vdW-DF2's lattice (a = 2.711, c = 4.276 Å), and is 7.2 Å thick, with its lowest 50% of atoms held. It has narrow (0001) terraces, between steps of both close-packed sorts. In rev-vdW-DF2's tests of this slab with Cl, CO and an adatom, a finer k-mesh than the energies' moved an energy of adsorption by up to 0.01 eV (0.6%), a wider cell (where the site was the same) by 0.01 eV (0.6%), and more held layers by 0.13 eV (7.0%), where the percentages are of those energies' mean size.", "method": "Plane-wave PAW DFT in our DFT code. rev-vdW-DF2 made the structures and vibrations, from starts that learned potentials proposed, and r²SCAN+rVV10, optB88-vdW and RPBE are single points on those structures. optB88-vdW is close kin to rev-vdW-DF2, so their agreement shows little, and RPBE has no dispersion, so it binds large fragments too weakly. A star marks what is adsorbed. Each fragment is alone in its cell on a clean face, where a film that grows is crowded and rough. Energies are electronic, with no zero-point energy unless they say so. The slab is Ru80, with its lowest 40 atoms held, in a cell of 1.35 nm² by 25 Å, with a dipole correction. Its k-mesh is 2×2 shifted for structures and 3×3 for energies, which are extrapolated from a Gaussian smearing of 0.2 eV. Each energy had a search for lower electronic states. rev-vdW-DF2's also tested for a magnet, and the other methods have spin only where it found one. Wavenumbers are with the slab held still, so by the reduced mass the stretch of a bond to one of its atoms is too low, by up to about half where that atom is much the lighter. Reactants and products are each at their lowest found, and apart, from runs that aren't among those timed here. Atoms count as bonded within 1.22 times the sum of their covalent radii plus 0.1 Å, and hollows of different stacking aren't told apart.", "search": "The learned potential PET-MAD began 18 scans and 40 guesses with the bonds half made, and refined the lowest, which it also tried at 24 other places. Another learned potential climbed from 32 copies of the lowest tops. DFT tried 4 of the lowest paths, and a lower one may exist. Moves between sites and conformers are taken to be faster than the step. One calculator jumped between all these structures, which is the likely cause of any warning on its trajectory's energy.", "known_errors": ["Against 15 barriers of small molecules on Ru, Rh, Ir and NiAl, derived from measurements (three are those of functionals that match molecular beams, one of them RPBE), the mean absolute error was 0.41 eV (46% of the mean size) in rev-vdW-DF2, 0.50 (55%) in r²SCAN+rVV10, 0.35 (39%) in optB88-vdW and 0.16 (18%) in RPBE. On average rev-vdW-DF2 put the 7 from the gas 0.56 eV (77%) too low, the 5 splittings on the surface 0.29 eV (31%) too low and the 3 recombinations 0.28 eV (22%) too high. In rev-vdW-DF2, 29 differences between them of over 0.2 eV (0.87 on average) were 58% off, and 86% had the right sign. So rev-vdW-DF2 missed our pass mark (0.2 eV and 25%, with differences under 50% off and 85% right in sign). RPBE met it. Trends between faces are barely tested. No measured case had a halogen, a precursor or a large ligand, or was on Mo or a silicide.", "A random 162 steps were searched again on PET-MAD alone, about three times as hard and from another seed. In rev-vdW-DF2 its top was over 0.1 eV lower (about 14% of a typical barrier) in 24, and that much higher in 11. Only 10 of the lower ones were converged saddles that lead to the products, and those were at most 0.5 eV lower.", "As a test of the program alone, VASP made r²SCAN+rVV10 single points on the same structures for 1099 steps of smaller fragments without spin. Its barriers differed from our DFT code's by a mean 0.004 eV (0.6% of their mean size), and by at most 0.03."], "outcome": "The top is a saddle that was converged on DFT's forces, with a negative curvature along its mode. DFT relaxations from its two sides gave the structures before and after it. Those could stop at 0.05 eV/Å, so either may be a shelf and no true minimum.", "top_above_the_reactants_eV": {"rev-vdW-DF2": 0.29, "r²SCAN+rVV10": 0.3, "optB88-vdW": 0.3, "RPBE": 0.32, "range": "0.03 eV, 10% of their mean size (0.01 eV without RPBE)"}, "reaction_energy_eV": {"rev-vdW-DF2": -0.55, "r²SCAN+rVV10": -0.67, "optB88-vdW": -0.4, "RPBE": -0.1, "range": "0.57 eV, 133% of their mean size (0.27 eV without RPBE)", "signs": "agree"}, "rates": {"about": "By transition-state theory, at kT/h over the highest in free energy of the top and the two sides, with no tunnelling, diffusion or count of equivalent paths. Where two fragments meet, a constant is per site, and is to be multiplied by both coverages. The adsorbate's atoms vibrate harmonically on a rigid slab, with imaginary modes and those under 50 cm⁻¹ raised to that, which understates the entropy of what is loosely bound.", "°C": [200, 300, 400], "forward": {"rev-vdW-DF2_zero_point_change_to_the_top_eV": -0.11, "rev-vdW-DF2_prefactor_over_the_top_at_300_°C_per_s": "6.2e+12", "log10_rate_constant_per_s": {"rev-vdW-DF2": [10.8, 11.2, 11.5], "r²SCAN+rVV10": [10.7, 11.1, 11.4], "optB88-vdW": [10.7, 11.1, 11.4], "RPBE": [10.5, 10.9, 11.3], "range": [0.3, 0.3, 0.2], "range_without_RPBE": [0.1, 0.1, 0.1]}}, "backward": {"rev-vdW-DF2_zero_point_change_to_the_top_eV": 0.08, "rev-vdW-DF2_prefactor_over_the_top_at_300_°C_per_s": "2.3e+13", "log10_rate_constant_per_s": {"rev-vdW-DF2": [3.5, 5.2, 6.5], "r²SCAN+rVV10": [2.1, 4.1, 5.5], "optB88-vdW": [5.0, 6.5, 7.6], "RPBE": [7.9, 8.9, 9.6], "range": [5.8, 4.8, 4.1], "range_without_RPBE": [2.9, 2.4, 2.1]}}}, "in_rev-vdW-DF2": {"apart": {"CH3C(CH)CH3*": "C to 3 Ru; H to 1 Ru; C to 1 Ru", "CH3C(C)CH3*": "C to 3 Ru; C to 2 Ru; C to 1 Ru (×2); H to 1 Ru (×2)", "H*": "H to 2 Ru"}, "along_the_path": {"before": {"eV_against_the_top_on_the_structures_mesh": -0.12, "parting_C1–H2_Å": 1.2, "bonded": "C to 3 Ru; H to 1 Ru; C to 1 Ru"}, "top": {"eV_against_the_top_on_the_structures_mesh": 0.0, "parting_C1–H2_Å": 1.52, "bonded": "C to 3 Ru; H to 1 Ru; C to 1 Ru"}, "after": {"eV_against_the_top_on_the_structures_mesh": -0.65, "parting_C1–H2_Å": 3.08, "bonded": "C to 3 Ru; H to 2 Ru; C to 1 Ru"}}, "at_the_top": {"bonds_to_the_slab_Å": {"C1–Ru(s)": [2.04, 2.05, 2.1], "H2–Ru(s)": [1.68], "C3–Ru(s)": [2.25]}, "own_bonds_Å": {"C1–C3": 1.43, "C3–C4": 1.51, "C3–C8": 1.51}, "bader_charge_e": -0.5, "bader_charges_e": {"C1": -0.46, "C3": -0.07, "C4": 0.02, "C8": 0.02}, "work_function_eV": {"clean": 4.87, "with_it": 4.58}, "d_band_centre_of_the_bonded_atoms_when_clean_eV": -1.39, "largest_move_of_a_slab_atom_Å": 0.12, "wavenumbers_cm-1": "750i 85 110 125 178 219 233 264 358 413 465 542 599 815 921 953 1023 1031 1157 1315 1338 1358 1398 1413 1427 1438 1797 2878 2898 2930 2972 2985 3012", "structure_Å": "C1 0.00 0.00 0.89; H2 -0.36 -1.37 1.46; C3 -0.30 0.97 1.89; C4 0.73 1.97 2.33; H5 0.27 2.92 2.65; H6 1.47 2.19 1.54; H7 1.29 1.57 3.20; C8 -1.35 0.66 2.93; H9 -1.84 1.58 3.29; H10 -2.13 -0.02 2.55; H11 -0.88 0.17 3.81; Ru(s) 1.10 0.14 -0.82; Ru(s) -1.29 1.32 -0.10; Ru(s) -0.97 -1.51 -0.10"}}, "run_times": ["a search for a fragment's poses with the learned potential PET-MAD (91 atoms): 427 s on 16 vCPUs (AMD EPYC).", "a search for a step's saddles with the learned potential PET-MAD (91 atoms): 623 s on 16 vCPUs (AMD EPYC).", "rev-vdW-DF2 search for a saddle and its ends in our DFT code, with the learned potential PET-MAD choosing the steps, 2 runs (91 atoms): 1,090 to 1,854 s each on 16 vCPUs (Intel Xeon).", "rev-vdW-DF2 relaxation of a slab in our DFT code (80 atoms): 45 s on 16 vCPUs (AMD EPYC).", "rev-vdW-DF2 single point on a slab in our DFT code, with a search for lower electronic states, 3 runs (80 to 91 atoms): 31 to 493 s each on 16 vCPUs (AMD EPYC).", "r²SCAN+rVV10 single point on a slab in our DFT code, with a search for lower electronic states, 2 runs (80 to 91 atoms): 170 to 1,023 s each on 16 vCPUs (AMD EPYC, Intel Xeon).", "optB88-vdW single point on a slab in our DFT code, with a search for lower electronic states, 2 runs (80 to 91 atoms): 45 to 164 s each on 16 vCPUs (AMD EPYC, Intel Xeon).", "RPBE single point on a slab in our DFT code, with a search for lower electronic states, 2 runs (80 to 91 atoms): 39 to 135 s each on 16 vCPUs (AMD EPYC, Intel Xeon).", "searches for saddles and their ends with a learned potential, and not DFT (91 atoms): 16 s on one shared H100.", "rev-vdW-DF2 force constants of an adsorbate by finite differences in our DFT code, 2 runs (91 atoms): 947 to 1,655 s each on 16 vCPUs (AMD EPYC, Intel Xeon)."]}